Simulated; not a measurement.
{"formula": "NaFeInF6", "space_group": "P4_2nm", "property": "magnetic ordering temperature, exchange couplings and magnons", "method": {"name": "r²SCAN+U (U = 2.5 eV on Fe) fit to collinear orders' energies, with a classical Monte Carlo", "program": "The DFT code and UppASD 6.0.2", "known_error": "On oxides and fluorides with a U it was mostly too low, and came within a quarter of the measured ordering temperature for 7 of 9 in our first test but only 1 of 11 in a second, where it gave 0.1 to 2 times the measured one, and it was far too high for a ferromagnetic iodide."}, "notes": ["These values belong to the calculated collinear order, which may well not be the real one, and another order would have others.", "The couplings are from the energies of collinear orders, with the relaxed crystal held. 12 runs were made, in cells of up to 36 atoms. The k-meshes have 24 to 75 points.", "The model leaves out anisotropy, which can hold a collinear order against a small gain.", "The Curie–Weiss temperature is much rougher than an ordering temperature, and can have the wrong sign where couplings compete.", "A coupling's neighbours are the number of such pairs that an atom of its first site has, on average.", "With the same couplings, quantum spins S would have mean-field and Curie–Weiss temperatures (S + 1)/S times as large as these classical ones.", "With a U the couplings and magnons may still be too strong. Classical spins order too low, which can hide that in the temperature.", "The remaining notes are on the crystal's structure and ground state.", "In our tests on five chlorides and bromides, the gap in r²SCAN with a U was up to 1.5 eV too narrow. We have tested no fluoride, whose gap may be several eV too narrow.", "r²SCAN+U can choose the wrong magnetic order, or give one to a crystal that really has none."], "caution": "Some of these results are doubtful; see the notes after them.", "structure": {"cell": {"a": 4.914, "c": 9.995}, "sites": [["Na", "2a", 0, 0, 0], ["Fe", "2a", 0, 0, 0.3334], ["In", "2a", 0, 0, 0.6665], ["F", "4c", 0.1845, 0.1845, 0.5012], ["F", "4c", 0.2027, 0.2027, 0.1758], ["F", "4c", 0.2075, 0.2075, 0.8201]], "relaxed_in": "r²SCAN+U (U = 2.5 eV on Fe)", "starting_structure": "a guess, made by putting other elements into another crystal's structure, and relaxing or resizing it with learned potentials"}, "values": {"neel_temperature_K": null, "mean_field_temperature_K": null, "curie_weiss_temperature_K": -1.3, "model_keeps_the_order": false, "magnon_bandwidth_meV": null, "mean_spins_with_what_they_induce_μB": {"Fe": 4.0}, "chief_couplings": [{"pair": "Fe–Fe", "distance_Å": 4.91, "neighbours": 4, "spins": "half opposed", "J_meV": -0.08}, {"pair": "Fe–Fe", "distance_Å": 6.09, "neighbours": 4, "spins": "half opposed", "J_meV": 0.05}, {"pair": "Fe–Fe", "distance_Å": 6.09, "neighbours": 4, "spins": "half opposed", "J_meV": 0.03}, {"pair": "Fe–Fe", "distance_Å": 6.95, "neighbours": 2, "spins": "opposed", "J_meV": -0.17}]}, "ground_state": {"method": "r²SCAN+U", "program": "dft", "energy_above_hull_meV_per_atom": 1, "magnetic_order": "antiferromagnetic", "kind_of_order_is_decided_in_this_method": false}, "notes_on_the_results": {"notes": ["They are fitted to E = −Σ J e·e over pairs of unit vectors, so a positive J favours parallel spins. There are 4 couplings, out to 6.9 Å, which take in those of longer bonds. The fit has no separate term for one bond within that reach, at 6.95 Å, so its coupling is either missing or taken in by others. The fit misses the energies by 0.00 meV per spin, where those energies span 0.65 meV per spin.", "All of one atom's couplings add up to: Fe +0.33 meV. In such a sum each counts as positive where it favours this order. In the model, parallel spins lie 0.34 meV per spin above this order, with the structure held.", "Cooled in UppASD, the model ends in a spiral or canted state, 0.03 meV per spin below this order. That gain is 14.7% of the cooled state's energy. In that state the Fe–Fe pairs at 4.91 Å that are parallel in this order have a mean cosine of −0.14, and the Fe–Fe pairs at 6.09 Å that are opposed in this order have a mean cosine of +0.12.", "In a classical Monte Carlo (UppASD) the cooled state orders at 0.47 K, against 1.5 K in mean field. Since that state isn't the collinear order that was calculated, neither of its temperatures is given as a value.", "The remaining notes are on the crystal's structure and ground state.", "The magnetic order is undecided, since the lowest states are too close to rank with confidence.", "The gap depends on the order: in r²SCAN+U and on the same k-points, another state, with a net moment of 4.0 μB per formula unit, has a gap that is 0.12 eV narrower."]}, "run_times": {"this_property": ["r²SCAN+U single point, 6 runs (36 atoms, spin-polarised): from 21 s (32 k-points) to 29 s (24 k-points) on 16 vCPUs (Intel Xeon), summing to 2.5 min.", "r²SCAN+U single point, 6 runs (spin-polarised): from 27 s (18 atoms, 75 k-points) to 77 s (36 atoms, 32 k-points) on 4 vCPUs (Intel Xeon), summing to 5.5 min.", "UppASD, classical Heisenberg Monte Carlo temperature scan with the model's ground state (4 spins and 28 couplings per cell, supercells of some thousands of spins): 27 s on 16 vCPUs (Intel Xeon).", "Together these used 69 vCPU-minutes."]}}